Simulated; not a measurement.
{"material": "amorphous Si₄O₅N₂", "defect": "F in place of N", "method": "These results are calculated by density functional theory, in the hybrid HSE06 unless a key names another functional. The film is modelled by 6 periodic cells, with no surface, which were chosen from 32 for a low energy, a wide gap and few dangling bonds. First learned NEP potentials quenched them from the melt at about 4 K/ps and a chosen density, with springs against gas molecules, and the learned PET-MAD-S 1.6 annealed those. r²SCAN then aged each by keeping whichever of over 100 local disturbances lowered it, and r²SCAN+rVV10 relaxed it to zero stress. Plain r²SCAN then relaxed its atoms once more. Each site is a random N atom of a cell. The film only relaxes about the defect, and isn't melted or annealed with it, so an impurity that was there during growth may be bonded otherwise. Our plane-wave PAW DFT code relaxed each charge at fixed volume and spin, first in r²SCAN (500 eV) from distorted starts and from the neighbouring charges' structures, and then in HSE06 (450 eV) from the best of those, at the k-point (¼, ¼, ¼), with Γ too for the band edges. Spin–orbit coupling and zero-point motion are left out. Charged cells have Kumagai and Oba's correction, and vertical levels that of Gake et al., both in our own code, with the film's dielectric constants from perturbation theory in r²SCAN, at Γ in one to three of its cells.", "known_error": "In our tests, mostly on vacancies, H and main-group guests in oxides and nitrides, a site's thermodynamic level in HSE06 moved by 0.05 eV in VASP at the same structures (root mean square), by 0.2 in a cell four times as large, and by 0.2 with 60% more starts, which moved a mean of six sites by 0.1. Most hardly moved, and a few by 1 eV or more. Those starts moved HSE06's vertical levels by 0.4 eV, and formation energies in both HSE06 and r²SCAN by 0.2, apart from two sites in Si₃N₄. Where we compared them, HSE06's gaps of such cells lay from about 1.5 eV under measured ones (SiO₂ and AlN) to about 1 over (Nb₂O₅), so whether a level near an edge is in a real film's gap isn't settled.", "check_against_measurements": "We found no measured level of an identified defect in an amorphous nitride. In HSE06, eleven vertical levels in amorphous oxides were 0.9 eV from measured absorption, photoemission and detrapping energies (root mean square), which misses our bar of 0.6, though an absorption also has the attraction that these leave out. The error in a change was 1.2 eV, against 2.1 for predicting none. HSE06's thermodynamic levels in two silicate glasses failed against redox potentials in melts: under 80% of pairs were in order, and changes were worse than predicting none. A melt compensates each charge and these cells don't, and the errors follow the defect's charge, by about 1 eV for each unit.", "warnings": ["Some of these results are doubtful; see the notes after them."], "definitions": "A level is the Fermi level at which two relaxed charges are equal in energy, whatever barrier lies between them. A vertical level keeps the atoms of its first charge, and has no attraction between electron and hole. Each method's edges are its own highest filled and lowest empty levels of the same cell with nothing added. They can be tail states, and they and the film's own traps can lie on the miscoordinated atoms that a fast quench leaves. U is the level at which a charge gains an electron less that at which it loses one. It is given only at sites where every carrier is on or beside the defect, so its mean needn't be the difference of the mean levels. A carrier counts as spread if under about half of it lies in a sphere of 15 atoms' volume. So small a cell can't hold a shallow, hydrogen-like state. A state with no unpaired electron is spin-restricted. Each method has its own state of each charge, which is the lowest that it found, except that one with a spread carrier has to be 0.7 eV lower to count, and one with a carrier trapped elsewhere 0.5 eV. Charges that weren't tried can be lower, as the film itself can trap further carriers. A bond is any contact within 0.45 Å of the covalent radii's sum that no third atom bridges at over 80°. Formation energies have the Fermi level at the method's own valence edge, and exchange atoms with F₂ molecules and N₂ molecules. They leave out what the glass itself gained, where undoing the defect shows a gain. An atom's spin or share is that in its Voronoi cell.", "charges_tried": ["+2", "+1", "0", "−1"], "site": "4 of 6", "place_angstrom": [2.92, 6.78, 10.64], "bonds_of_the_N_that_was_there_in_r2scan": "Si at 1.73, Si at 1.75, Si at 1.77 Å", "the_host_cells_atoms_by_number_of_bonds_in_r2scan": {"N": {"3": 20}, "O": {"2": 50}, "Si": {"4": 40}}, "structure_before_relaxing_made_from_the_r2scan_host": {"lattice_angstrom": [[11.634, 0.081, 0.13], [0.072, 10.887, 0.218], [0.131, 0.229, 11.407]], "positions_angstrom": {"N1": [5.5, 7.4, 11.11], "N2": [5.78, 10.94, 4.86], "N3": [0.69, 7.97, 0.64], "N4": [2.12, 9.98, 9.23], "N5": [9.8, 7.62, 12.07], "N6": [10.91, 5.09, 2.33], "N7": [3.94, 0.5, 9.6], "N8": [4.57, 8.75, 9.26], "N9": [9.28, 4.69, 0.34], "N10": [4.95, 4.87, 10.03], "N11": [6.13, 4.45, 7.3], "N12": [11.59, 7.49, 3.46], "N13": [0.51, 0.34, 4.69], "N14": [11.84, 6.14, 11.01], "N15": [1.89, 5.86, 1.93], "N16": [-0.2, 3.01, 0.3], "N17": [7.74, 4.02, 9.64], "N18": [6.68, 0.52, 10.71], "N19": [10.61, 3.16, 5.19], "O20": [3.92, 6.02, 3.93], "O21": [7.98, 4.08, 4.97], "O22": [8.92, 4.46, 7.3], "O23": [6.73, 4.95, 0.52], "O24": [9.63, 2.28, 8.35], "O25": [8.79, 9.92, 0.2], "O26": [10.57, 6.12, 5.68], "O27": [1.85, 9.17, 4.85], "O28": [2.54, 2.8, 7.56], "O29": [9.46, 2.97, 2.76], "O30": [3.2, 11.35, 3.69], "O31": [6.92, 0.56, 2.13], "O32": [2.06, 4.56, 9.42], "O33": [8.93, 7.74, 4.4], "O34": [6.54, 7.03, 8.44], "O35": [5.43, 2.13, 3.46], "O36": [8.08, 1.61, 4.38], "O37": [3.67, 5.8, 7.96], "O38": [4.35, 5.2, 1.32], "O39": [0.36, 2.37, 2.86], "O40": [11.3, 8.68, 9.73], "O41": [5.16, 6.63, 6.15], "O42": [5.59, 2.44, 9.02], "O43": [0.9, 9.08, 7.18], "O44": [1.57, 0.88, 11.17], "O45": [10.46, 4.46, 9.43], "O46": [3.73, 4.32, 5.83], "O47": [0.88, 5.04, 4.41], "O48": [5.04, 1.81, 0.3], "O49": [1.63, 2.74, 5.1], "O50": [3.3, 9.46, 11.58], "O51": [7.85, 8.63, 2.26], "O52": [4.09, 7.69, 2.33], "O53": [0.49, 4.34, 7.08], "O54": [3.92, 1.74, 5.64], "O55": [10.64, 1.11, 10.55], "O56": [4.25, 10.2, 7.05], "O57": [8.82, 10.91, 9.17], "O58": [4.41, 8.71, 4.84], "O59": [7.68, 6.39, 6.2], "O60": [1.29, 9.88, 2.48], "O61": [11.31, 11.01, 8.44], "O62": [7.36, 8.97, 9.81], "O63": [6.49, 8.84, 6.5], "O64": [10.79, 8.93, 5.56], "O65": [0.68, 2.49, 9.22], "O66": [7.64, 2.49, 0.63], "O67": [10.43, 9.51, 2.14], "O68": [8.31, 6.04, 2.57], "O69": [6.32, 7.25, 3.83], "Si70": [7.95, 4.17, 11.35], "Si71": [6.58, 1.28, 0.72], "Si72": [6.5, 7.27, 6.83], "Si73": [11.42, 4.7, 5.72], "Si74": [4.72, 7.48, 3.86], "Si75": [5.26, 1.36, 10.18], "Si76": [3.51, 6.12, 2.35], "Si77": [9.15, 8.89, 1.35], "Si78": [1.83, 10.48, 3.87], "Si79": [2.94, 2.93, 6.01], "Si80": [4.4, 1.12, 4.25], "Si81": [6.09, 8.05, 9.62], "Si82": [3.78, 10.1, 8.61], "Si83": [0.57, 9.61, 8.66], "Si84": [5.26, 9.67, 5.84], "Si85": [7.92, 10.36, 10.37], "Si86": [3.96, 8.17, 10.79], "Si87": [9.54, 5.86, 1.53], "Si88": [7.63, 4.78, 6.4], "Si89": [11.87, 8.76, 2.27], "Si90": [5.44, 5.73, 11.47], "Si91": [0.53, 9.64, 5.71], "Si92": [7.81, 7.39, 3.3], "Si93": [6.11, 3.98, 9.0], "Si94": [10.92, 4.71, 10.96], "Si95": [0.54, 5.82, 3.02], "Si96": [-0.7, 3.27, 1.98], "Si97": [10.08, 0.9, 9.03], "Si98": [10.47, 7.53, 4.8], "Si99": [3.39, 5.48, 9.53], "Si100": [2.67, 10.72, 10.69], "Si101": [0.36, 1.9, 10.71], "Si102": [11.21, 7.77, 11.09], "Si103": [0.3, 2.05, 4.48], "Si104": [6.72, 1.08, 3.67], "Si105": [1.36, 3.61, 8.29], "Si106": [9.04, 2.97, 4.35], "Si107": [9.17, 3.78, 8.72], "Si108": [1.47, 6.44, 0.34], "Si109": [4.63, 5.24, 6.79], "F110": [2.92, 6.78, 10.64]}}, "gap_in_hse06_ev": 5.61, "gap_in_r2scan_ev": 4.63, "levels": [{"charges": "+2/+1", "above_valence_edge_in_hse06_ev": 2.72, "below_conduction_edge_in_hse06_ev": 2.89, "above_valence_edge_in_r2scan_ev": 1.91, "notes_on_hse06": ["Here the spin changes on the atoms beside the F, and hardly on the F itself."]}, {"charges": "+1/0", "above_valence_edge_in_hse06_ev": 1.67, "below_conduction_edge_in_hse06_ev": 3.94, "above_valence_edge_in_r2scan_ev": 1.09, "notes_on_hse06": ["Here the spin changes on the atoms beside the F, and hardly on the F itself."]}, {"charges": "0/−1", "above_valence_edge_in_hse06_ev": 4.82, "below_conduction_edge_in_hse06_ev": 0.78, "above_valence_edge_in_r2scan_ev": 4.05, "notes_on_hse06": ["Here the spin changes on the atoms beside the F, and hardly on the F itself."]}, {"charges": "+2/0", "above_valence_edge_in_hse06_ev": 2.19, "below_conduction_edge_in_hse06_ev": 3.41, "above_valence_edge_in_r2scan_ev": 1.5}], "vertical_levels": [{"from_charge": "+1", "to_charge": "+2", "above_valence_edge_in_hse06_ev": 0.23, "below_conduction_edge_in_hse06_ev": 5.38}, {"from_charge": "+1", "to_charge": "0", "above_valence_edge_in_hse06_ev": 4.39, "below_conduction_edge_in_hse06_ev": 1.22}, {"from_charge": "0", "to_charge": "−1", "above_valence_edge_in_hse06_ev": 6.22, "below_conduction_edge_in_hse06_ev": -0.61, "notes_on_hse06": ["Here it lies within the conduction band."]}, {"from_charge": "−1", "to_charge": "0", "above_valence_edge_in_hse06_ev": 3.15, "below_conduction_edge_in_hse06_ev": 2.46}], "u_by_charge_in_hse06_ev": {"+1": -1.05, "0": 3.16}, "states_in_hse06": [{"charge": "+2", "unpaired_electrons": 0, "lowest_of_the_charges_tried_at_fermi_levels": "below 2.19 eV", "formation_energy_in_hse06_ev": -4.88, "formation_energy_in_r2scan_ev": -3.49, "correction_included_in_hse06_ev": 1.33, "bonds_of_the_added_F": "Si at 1.59 Å", "unpaired_electrons_tried_in_either_method": [0], "starts": {"HSE06": 1, "r²SCAN": 7}, "largest_force_ev_per_angstrom": 0.01, "relaxed_positions_of_atoms_that_moved_over_0.15_angstrom": {"N3": [0.59, 8.06, 0.74], "N4": [2.14, 10.04, 9.4], "N7": [3.92, 0.65, 9.64], "N8": [4.56, 8.88, 9.55], "N11": [6.25, 4.39, 7.19], "N15": [1.73, 5.66, 2.06], "O20": [3.87, 6.66, 3.4], "O28": [2.57, 2.87, 7.4], "O34": [6.24, 7.02, 8.42], "O37": [3.75, 5.48, 7.6], "O38": [4.35, 5.03, 1.27], "O41": [5.23, 6.46, 5.87], "O43": [1.02, 9.17, 7.26], "O44": [1.58, 1.01, 11.28], "O46": [3.92, 4.12, 5.46], "O48": [5.18, 1.93, 0.26], "O50": [3.43, 9.75, 11.81], "O52": [3.0, 7.06, 0.66], "O54": [3.81, 1.55, 5.6], "O56": [4.36, 10.21, 7.24], "O58": [4.38, 8.7, 5.06], "O64": [10.82, 8.88, 5.71], "O66": [7.8, 2.43, 0.48], "Si74": [4.89, 7.34, 4.42], "Si76": [3.36, 6.01, 2.03], "Si79": [2.93, 2.85, 5.85], "Si82": [3.79, 10.19, 8.77], "Si86": [4.1, 8.4, 11.15], "Si89": [11.75, 8.8, 2.38], "Si95": [0.41, 5.77, 3.15], "Si99": [3.5, 5.3, 9.17], "Si100": [2.7, 10.88, 10.81], "Si108": [1.32, 6.55, 0.66], "Si109": [4.78, 4.95, 6.52], "F110": [3.02, 6.73, 9.7]}}, {"charge": "+1", "unpaired_electrons": 1, "carriers": "on or beside the defect", "formation_energy_in_hse06_ev": -2.16, "formation_energy_in_r2scan_ev": -1.58, "correction_included_in_hse06_ev": 0.31, "bonds_of_the_added_F": "Si at 1.58 Å", "atoms_with_most_spin": [{"atom": "Si108", "spin": 0.55, "from_the_added_atom_angstrom": 2.8, "bonds": "N at 1.73, N at 1.74, N at 1.75 Å"}], "unpaired_electrons_tried_in_either_method": [1], "starts": {"HSE06": 1, "r²SCAN": 15}, "largest_force_ev_per_angstrom": 0.031, "relaxed_positions_of_atoms_that_moved_over_0.15_angstrom": {"N4": [2.14, 10.08, 9.4], "N7": [3.89, 0.74, 9.61], "N8": [4.6, 8.99, 9.76], "N11": [6.27, 4.38, 7.21], "N15": [1.81, 5.77, 2.04], "O20": [3.89, 6.35, 3.7], "O22": [9.06, 4.41, 7.26], "O23": [6.63, 4.73, 0.53], "O28": [2.55, 2.87, 7.42], "O34": [6.16, 7.06, 8.43], "O37": [3.75, 5.45, 7.58], "O41": [5.3, 6.44, 5.91], "O42": [5.75, 2.43, 8.98], "O43": [1.03, 9.19, 7.25], "O44": [1.54, 1.08, 11.26], "O46": [3.98, 4.04, 5.48], "O48": [5.19, 1.93, 0.27], "O50": [3.44, 9.97, 11.85], "O52": [3.65, 7.67, 1.5], "O54": [3.76, 1.48, 5.64], "O56": [4.41, 10.13, 7.31], "O58": [4.4, 8.66, 5.1], "O59": [7.79, 6.41, 6.38], "O66": [7.82, 2.39, 0.47], "Si74": [4.9, 7.28, 4.48], "Si76": [3.44, 6.2, 2.15], "Si79": [2.94, 2.82, 5.87], "Si82": [3.81, 10.19, 8.83], "Si84": [5.3, 9.7, 5.99], "Si86": [4.24, 8.57, 11.46], "Si88": [7.78, 4.78, 6.39], "Si99": [3.5, 5.36, 9.16], "Si100": [2.68, 10.97, 10.8], "Si109": [4.8, 4.92, 6.52], "F110": [3.11, 6.84, 9.57]}}, {"charge": "0", "unpaired_electrons": 0, "carriers": "on or beside the defect", "lowest_of_the_charges_tried_at_fermi_levels": "above 2.19 eV and below 4.82 eV", "formation_energy_in_hse06_ev": -0.49, "formation_energy_in_r2scan_ev": -0.49, "bonds_of_the_added_F": "Si at 1.58 Å", "shortest_new_or_shortened_unbridged_contacts_between_the_films_cations": ["Si86–Si108 at 2.50 Å"], "unpaired_electrons_tried_in_either_method": [0, 2], "starts": {"HSE06": 1, "r²SCAN": 18}, "largest_force_ev_per_angstrom": 0.013, "relaxed_positions_of_atoms_that_moved_over_0.15_angstrom": {"N1": [5.27, 7.32, 11.14], "N3": [0.59, 8.17, 0.66], "N4": [2.05, 10.1, 9.31], "N8": [4.36, 8.8, 9.48], "N11": [6.34, 4.3, 7.21], "N14": [12.01, 6.27, 11.04], "N15": [1.88, 6.04, 1.98], "O21": [8.1, 4.17, 4.93], "O22": [9.12, 4.42, 7.27], "O28": [2.48, 2.67, 7.37], "O30": [3.22, 11.19, 3.51], "O32": [2.13, 4.31, 9.33], "O34": [6.23, 7.0, 8.48], "O37": [3.72, 5.11, 7.57], "O38": [4.21, 5.12, 1.24], "O41": [5.26, 6.39, 6.06], "O44": [1.56, 1.03, 11.21], "O46": [4.11, 3.84, 5.51], "O49": [1.68, 2.8, 4.9], "O50": [3.29, 9.71, 11.74], "O54": [3.68, 1.34, 5.56], "O56": [4.31, 10.11, 7.16], "O58": [4.4, 8.59, 4.94], "O59": [7.79, 6.41, 6.41], "O60": [1.13, 9.96, 2.5], "O62": [7.15, 8.95, 9.82], "O67": [10.27, 9.56, 2.2], "Si79": [2.97, 2.73, 5.84], "Si80": [4.37, 0.93, 4.18], "Si81": [5.84, 8.03, 9.68], "Si86": [3.75, 8.25, 11.06], "Si88": [7.82, 4.79, 6.41], "Si89": [11.72, 8.84, 2.3], "Si94": [11.03, 4.83, 10.96], "Si99": [3.5, 5.14, 9.13], "Si100": [2.65, 10.86, 10.75], "Si105": [1.34, 3.47, 8.17], "Si108": [1.6, 6.78, 0.44], "Si109": [4.87, 4.86, 6.49], "F110": [2.97, 6.6, 9.4]}}, {"charge": "−1", "unpaired_electrons": 1, "carriers": "on or beside the defect", "lowest_of_the_charges_tried_at_fermi_levels": "above 4.82 eV", "formation_energy_in_hse06_ev": 4.33, "formation_energy_in_r2scan_ev": 3.56, "correction_included_in_hse06_ev": 0.31, "bonds_of_the_added_F": "Si at 1.61 Å", "shortest_new_or_shortened_unbridged_contacts_between_the_films_cations": ["Si86–Si108 at 2.52 Å"], "atoms_with_most_spin": [{"atom": "Si108", "spin": 0.27, "from_the_added_atom_angstrom": 2.9, "bonds": "N at 1.79, N at 1.83, N at 1.88, Si at 2.52 Å"}, {"atom": "Si99", "spin": 0.19, "from_the_added_atom_angstrom": 1.6, "bonds": "F at 1.61, O at 1.62, O at 1.64, N at 1.76 Å"}, {"atom": "Si86", "spin": 0.15, "from_the_added_atom_angstrom": 2.7, "bonds": "O at 1.69, N at 1.79, N at 1.79, Si at 2.52 Å"}], "unpaired_electrons_tried_in_either_method": [1], "starts": {"HSE06": 1, "r²SCAN": 11}, "largest_force_ev_per_angstrom": 0.042, "relaxed_positions_of_atoms_that_moved_over_0.15_angstrom": {"N1": [5.3, 7.35, 11.2], "N4": [2.07, 10.09, 9.32], "N8": [4.43, 8.85, 9.52], "N11": [6.29, 4.31, 7.22], "O22": [9.06, 4.41, 7.26], "O28": [2.43, 2.67, 7.38], "O30": [3.24, 11.21, 3.56], "O32": [1.99, 4.41, 9.34], "O34": [6.29, 7.02, 8.53], "O37": [3.73, 4.97, 7.74], "O41": [5.17, 6.43, 6.18], "O44": [1.54, 1.04, 11.2], "O46": [4.03, 3.91, 5.54], "O49": [1.67, 2.76, 4.9], "O50": [3.33, 9.78, 11.77], "O54": [3.72, 1.39, 5.6], "O56": [4.31, 10.13, 7.18], "O59": [7.73, 6.4, 6.38], "O62": [7.22, 8.92, 9.9], "O65": [0.58, 2.41, 9.12], "Si72": [6.43, 7.17, 6.93], "Si79": [2.94, 2.76, 5.87], "Si80": [4.38, 0.95, 4.22], "Si81": [5.89, 8.04, 9.74], "Si86": [3.78, 8.3, 11.1], "Si99": [3.36, 5.3, 9.29], "Si100": [2.66, 10.88, 10.76], "Si105": [1.31, 3.51, 8.18], "Si108": [1.73, 6.55, 0.29], "Si109": [4.79, 4.89, 6.58], "F110": [2.88, 6.81, 9.02]}}], "notes_on_the_results": {"warnings": ["HSE06 often shares a hole between two O in silica, as at five of our six sites of Al there, where spin resonance finds it on one.", "In Si₃N₄, in both HSE06 and r²SCAN, a longer search lowered a few sites of defects in place of N by 2 eV or more, as the network rebonded about them, so these formation energies are the least settled."]}}